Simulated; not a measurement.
{"formula": "Li4IrTcO6", "space_group": "C2", "property": "magnetic ground state among collinear orders", "method": {"name": "r²SCAN", "program": "dft", "known_error": "On insulators without a U in our tests, it told rightly whether a magnet has a net moment or is an antiferromagnet in 124 of 135, missed measured ordered moments by 0.4 μB on average, and gave an order to 9 of 22 that really have none. Its competing phases and elements may have used any of our builds. Put on one zero, their energies agreed within 0.13 meV per atom in nine of ten, but about one magnetic run in fifty ended in another state."}, "notes": ["The moments are spins alone, and a site's is that within a sphere whose radius is about 0.4 of its atom's shortest bond. That holds only a third to three quarters of a 4d or 5d ion's spin.", "A label such as O2 counts that element's sites, in the structure's order.", "The values with spin–orbit coupling rest on a further run, with no atom moved and the spins started along c. All the others leave it out."], "caution": "Some of these results are doubtful; see the notes after them.", "values": {"magnetic_order": "ferromagnetic", "kind_of_order_is_decided_in_this_method": false, "net_moment_μB_per_formula_unit": 2.0, "magnetisation_T": 0.22, "site_moments_μB": {"Ir": -0.04, "Tc": 1.21, "O2": 0.06, "O3": 0.06}, "with_spin_orbit": {"sizes_of_spin_moments_μB": {"Tc": 1.21}, "net_spin_moment_μB_per_formula_unit": 2.02}, "without_it_on_the_same_k_points": {"sizes_of_spin_moments_μB": {"Tc": 1.21}, "net_spin_moment_μB_per_formula_unit": 2.0}, "list_of_orders": [{"order": "spins opposed in none of the Tc–Tc pairs at 4.95 Å and half at 5.20 Å", "energy_meV_per_magnetic_atom": -0.2}, {"order": "parallel spins", "energy_meV_per_magnetic_atom": 0}, {"order": "spins opposed in 1/4 of the Tc–Tc pairs at 4.95 Å and half at 5.20 Å", "energy_meV_per_magnetic_atom": 3.0}, {"order": "spins opposed in half of the Tc–Tc pairs at 4.95 Å and half at 5.20 Å", "energy_meV_per_magnetic_atom": 6.1}, {"order": "spins opposed in all of the Tc–Tc pairs at 4.95 Å and half at 5.20 Å", "energy_meV_per_magnetic_atom": 13.2}]}, "structure": {"cell": {"a": 5.195, "b": 8.422, "c": 5.207, "beta": 110.11}, "sites": [["Li", "2a", 0, 0, 0], ["Li", "2a", 0, 0.3278, 0], ["Li", "2a", 0, 0.656, 0], ["Li", "2b", 0, 0.4967, 0.5], ["Ir", "2b", 0, 0.149, 0.5], ["Tc", "2b", 0, 0.8432, 0.5], ["O", "4c", 0.241, 0.6685, 0.7242], ["O", "4c", 0.2468, 0.4915, 0.2367], ["O", "4c", 0.2496, 0.3216, 0.7228]], "relaxed_in": "r²SCAN", "starting_structure": "a calculated one from the Open Quantum Materials Database"}, "ground_state": {"method": "r²SCAN", "program": "dft", "energy_above_hull_meV_per_atom": 9}, "notes_on_the_results": {"notes": ["By their coarse meshes of k-points, the list's energies can be several meV off.", "The magnetic order is undecided, since the lowest states are too close to rank with confidence. One of them has opposed spins and no net moment, and the values are for another.", "No state is clearly lower than this one, of those found from eight collinear starts. The list's distances and energies, per Tc, are from rougher runs with fewer k-points, on the structure relaxed from parallel spins. With the full k-points, and relaxed only where that promised a gain, the best other state lies 0.2 meV per Tc lower. That is so slight that parallel spins are shown by convention. The gap depends on the order: in r²SCAN and on the same k-points, another state, with opposed spins and no net moment, has a gap that is 0.14 eV wider. The list leaves out further states, from +6.3 up.", "Without a U, the gap in r²SCAN of a compound with moments on an open d shell can be several times too narrow."]}}